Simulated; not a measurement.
{"formula": "Ca6PtP2", "space_group": "P-62m", "property": "magnetic moments under pressure", "method": {"name": "r²SCAN+rVV10, from cells of slightly less and more volume with the shape and atoms relaxed, at 0 K", "program": "dft", "known_error": "In our tests of r²SCAN on three strongly magnetic metals, the net moment's fall with pressure was within 12% of the measured one in two of them, but three times too small in YFe₂, and in 29 crystals whose d ln m/d ln V was 1 or more, another meta-GGA found no magnetic order in half, and typically differed by a factor of two in the rest."}, "notes": ["The values leave out spin–orbit coupling."], "caution": "Some of these results are doubtful; see the notes after them.", "values": {"log_moment_slope_with_log_volume": 0.92, "hydrostatic_bulk_modulus_GPa": 50.1}, "structure": {"cell": {"a": 7.703, "c": 4.424}, "sites": [["Ca", "3f", 0.4137, 0, 0], ["Ca", "3g", 0.7425, 0, 0.5], ["Pt", "1a", 0, 0, 0], ["P", "2d", "1/3", "2/3", 0.5]], "relaxed_in": "r²SCAN+rVV10", "starting_structure": "a calculated one from the Alexandria database"}, "ground_state": {"method": "r²SCAN+rVV10", "program": "dft", "energy_above_hull_meV_per_atom": 70, "magnetic_order": "ferromagnetic", "kind_of_order_is_decided_in_this_method": false}, "notes_on_the_results": {"notes": ["With 2% less and more volume (steps of 0.02 in ln V), and the shape and atoms relaxed, in the same magnetic order, the pressure changes by +1.04 and −0.96 GPa, which is a bulk modulus of 50.1 GPa. Each 1% of volume changes a by 0.31% and c by 0.37%.", "The integral of the spin density's size, which is 0.09 μB per atom, changes by −1.92% when squeezed and by +1.78% when stretched, so d ln m/d ln V is 0.92. The net moment changes by −0.010 and +0.009 μB per formula unit.", "Its elastic constants didn't settle whether the structure is mechanically stable, and these results are for it with its symmetry kept.", "The remaining notes are on the crystal's structure and ground state.", "The magnetic order is undecided, since a rougher run with opposed spins, which are slight within the atomic spheres, ended near or below parallel spins and wasn't followed up. DFT often gives a metal weak moments that the real one lacks, so this one's may not be real."]}, "run_times": {"this_property": ["r²SCAN+rVV10 relaxation in a fixed cell, 5 runs (9 atoms, 539 k-points, spin-polarised): from 21 s to 45 s (both of those: 2 steps) on 16 vCPUs, summing to 2.9 min."]}}